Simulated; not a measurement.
{"series": "Ions by the loss of H from SHX, in the gas", "what_changes": "the ligand X", "about": "These values are gathered from the members' own records, and the series may have further members that aren't given here. A pair of members is compared in the methods that have both. The methods disagree on it if two put it in opposite orders, each by more than any stated margin, and it's otherwise too close to tell if one is within that margin. Signs are counted likewise. A percentage is null where the mean size is within the margin. Agreement between methods doesn't show that they're right.", "quantities": [{"quantity": "the threshold at 0 K of dissociative attachment, with the electron on what is lost, in eV", "methods_and_checks": ["A threshold is the least energy that an electron has to bring for the parts at rest, with no barrier or resonance calculated, and a negative one means that the step gives out energy. Single points in PySCF, in a triple-zeta basis with diffuse functions (quadruple zeta for CCSD(T)), on ωB97X-D3(BJ) structures, with a shared spin–orbit shift and, unless the value is vertical, zero-point energy. A member may never have been made. Each ion has the lowest form that any start reached. Other isomers weren't searched for, and may lie lower. Thresholds of attachment aren't checked against measurements."], "members": [{"member": "e⁻ + H2S → SH + H⁻ (X = H)", "ωB97M-V": 3.1, "PBE0-D3(BJ)": 3.17, "r²SCAN-D4": 3.09, "B2GP-PLYP-D3(BJ)": 3.22, "CCSD(T)": 3.12}, {"member": "e⁻ + SH(NMe2) → S(NMe2) + H⁻ (X = NMe2, dimethylamido)", "ωB97M-V": 2.16, "PBE0-D3(BJ)": 2.2, "r²SCAN-D4": 2.09, "B2GP-PLYP-D3(BJ)": 2.29, "CCSD(T)": 2.23}, {"member": "e⁻ + SH(NEtMe) → S(NEtMe) + H⁻ (X = NEtMe, ethylmethylamido)", "ωB97M-V": 2.15, "PBE0-D3(BJ)": 2.2, "r²SCAN-D4": 2.09, "B2GP-PLYP-D3(BJ)": 2.29, "CCSD(T)": 2.22}, {"member": "e⁻ + SH(NEt2) → S(NEt2) + H⁻ (X = NEt2, diethylamido)", "ωB97M-V": 2.13, "PBE0-D3(BJ)": 2.18, "r²SCAN-D4": 2.07, "B2GP-PLYP-D3(BJ)": 2.26, "CCSD(T)": 2.2}, {"member": "e⁻ + SH(OMe) → S(OMe) + H⁻ (X = OMe, methoxo)", "ωB97M-V": 2.49, "PBE0-D3(BJ)": 2.56, "r²SCAN-D4": 2.46, "B2GP-PLYP-D3(BJ)": 2.63, "CCSD(T)": 2.54}, {"member": "e⁻ + SH(OEt) → S(OEt) + H⁻ (X = OEt, ethoxo)", "ωB97M-V": 2.49, "PBE0-D3(BJ)": 2.55, "r²SCAN-D4": 2.46, "B2GP-PLYP-D3(BJ)": 2.63, "CCSD(T)": 2.54}, {"member": "e⁻ + SH(OiPr) → S(OiPr) + H⁻ (X = OiPr, isopropoxo)", "ωB97M-V": 2.45, "PBE0-D3(BJ)": 2.52, "r²SCAN-D4": 2.42, "B2GP-PLYP-D3(BJ)": 2.59, "CCSD(T)": 2.51}], "agreement": {"margin": 0.05, "all methods": {"on_each_member's_sign": {"agree": 7, "disagree": 0}, "on_each_pair's_order": {"agree": 15, "disagree": 0, "too_close_to_tell": 6}}, "PBE0-D3(BJ) against ωB97M-V": {"on_each_member's_sign": {"agree": 7, "disagree": 0}, "on_each_pair's_order": {"agree": 15, "disagree": 0, "too_close_to_tell": 6}, "mean_difference": 0.0586, "mean_absolute_difference_as_percent_of_the_mean_size": 2.4, "mean_absolute_difference_in_changes_between_members_as_percent_of_their_mean_size": 3.8}, "r²SCAN-D4 against ωB97M-V": {"on_each_member's_sign": {"agree": 7, "disagree": 0}, "on_each_pair's_order": {"agree": 15, "disagree": 0, "too_close_to_tell": 6}, "mean_difference": -0.0414, "mean_absolute_difference_as_percent_of_the_mean_size": 1.7, "mean_absolute_difference_in_changes_between_members_as_percent_of_their_mean_size": 6.9}, "B2GP-PLYP-D3(BJ) against ωB97M-V": {"on_each_member's_sign": {"agree": 7, "disagree": 0}, "on_each_pair's_order": {"agree": 15, "disagree": 0, "too_close_to_tell": 6}, "mean_difference": 0.134, "mean_absolute_difference_as_percent_of_the_mean_size": 5.5, "mean_absolute_difference_in_changes_between_members_as_percent_of_their_mean_size": 2.3}, "CCSD(T) against ωB97M-V": {"on_each_member's_sign": {"agree": 7, "disagree": 0}, "on_each_pair's_order": {"agree": 15, "disagree": 0, "too_close_to_tell": 6}, "mean_difference": 0.0557, "mean_absolute_difference_as_percent_of_the_mean_size": 2.3, "mean_absolute_difference_in_changes_between_members_as_percent_of_their_mean_size": 5.4}}}, {"quantity": "the threshold at 0 K of dissociative ionisation, in eV", "methods_and_checks": ["A threshold is the least energy that an electron has to bring for the parts at rest, with no barrier or resonance calculated, and a negative one means that the step gives out energy. Single points in PySCF, in a triple-zeta basis with diffuse functions (quadruple zeta for CCSD(T)), on ωB97X-D3(BJ) structures, with a shared spin–orbit shift and, unless the value is vertical, zero-point energy. A member may never have been made. Each ion has the lowest form that any start reached. Other isomers weren't searched for, and may lie lower. The check that follows covers only the members that are marked as within it. On 16 measured thresholds of dissociative ionisation (of halomethanes, three hydrides and three carbonyls), ωB97M-V is off by a mean of 0.25 eV (2.1%), which passes the limit of 3% that was set beforehand, as do its trends."], "members": [{"member": "e⁻ + H2S → SH⁺ + H + 2 e⁻ (X = H)", "ωB97M-V": 14.25, "PBE0-D3(BJ)": 14.11, "r²SCAN-D4": 14.14, "B2GP-PLYP-D3(BJ)": 14.02, "CCSD(T)": 14.19}, {"member": "e⁻ + SH(NMe2) → S(NMe2)⁺ + H + 2 e⁻ (X = NMe2, dimethylamido)", "ωB97M-V": 10.62, "PBE0-D3(BJ)": 10.62, "r²SCAN-D4": 10.58, "B2GP-PLYP-D3(BJ)": 10.5, "CCSD(T)": 10.57}, {"member": "e⁻ + SH(NEtMe) → S(NEtMe)⁺ + H + 2 e⁻ (X = NEtMe, ethylmethylamido)", "ωB97M-V": 10.47, "PBE0-D3(BJ)": 10.44, "r²SCAN-D4": 10.39, "B2GP-PLYP-D3(BJ)": 10.34, "CCSD(T)": 10.43}, {"member": "e⁻ + SH(NEt2) → S(NEt2)⁺ + H + 2 e⁻ (X = NEt2, diethylamido)", "ωB97M-V": 10.33, "PBE0-D3(BJ)": 10.28, "r²SCAN-D4": 10.22, "B2GP-PLYP-D3(BJ)": 10.2, "CCSD(T)": 10.3}, {"member": "e⁻ + SH(OMe) → S(OMe)⁺ + H + 2 e⁻ (X = OMe, methoxo)", "ωB97M-V": 12.15, "PBE0-D3(BJ)": 11.99, "r²SCAN-D4": 11.91, "B2GP-PLYP-D3(BJ)": 11.94, "CCSD(T)": 12.18}, {"member": "e⁻ + SH(OEt) → S(OEt)⁺ + H + 2 e⁻ (X = OEt, ethoxo)", "ωB97M-V": 11.91, "PBE0-D3(BJ)": 11.74, "r²SCAN-D4": 11.64, "B2GP-PLYP-D3(BJ)": 11.71, "CCSD(T)": 11.96}, {"member": "e⁻ + SH(OiPr) → S(OiPr)⁺ + H + 2 e⁻ (X = OiPr, isopropoxo)", "ωB97M-V": 11.65, "PBE0-D3(BJ)": 11.47, "r²SCAN-D4": 11.35, "B2GP-PLYP-D3(BJ)": 11.43, "CCSD(T)": 11.71}], "agreement": {"margin": 0.05, "all methods": {"on_each_member's_sign": {"agree": 7, "disagree": 0}, "on_each_pair's_order": {"agree": 21, "disagree": 0}}, "PBE0-D3(BJ) against ωB97M-V": {"on_each_member's_sign": {"agree": 7, "disagree": 0}, "on_each_pair's_order": {"agree": 21, "disagree": 0}, "mean_difference": -0.104, "mean_absolute_difference_as_percent_of_the_mean_size": 0.9, "mean_absolute_difference_in_changes_between_members_as_percent_of_their_mean_size": 5.7}, "r²SCAN-D4 against ωB97M-V": {"on_each_member's_sign": {"agree": 7, "disagree": 0}, "on_each_pair's_order": {"agree": 21, "disagree": 0}, "mean_difference": -0.164, "mean_absolute_difference_as_percent_of_the_mean_size": 1.4, "mean_absolute_difference_in_changes_between_members_as_percent_of_their_mean_size": 7.9}, "B2GP-PLYP-D3(BJ) against ωB97M-V": {"on_each_member's_sign": {"agree": 7, "disagree": 0}, "on_each_pair's_order": {"agree": 21, "disagree": 0}, "mean_difference": -0.177, "mean_absolute_difference_as_percent_of_the_mean_size": 1.5, "mean_absolute_difference_in_changes_between_members_as_percent_of_their_mean_size": 3.6}, "CCSD(T) against ωB97M-V": {"on_each_member's_sign": {"agree": 7, "disagree": 0}, "on_each_pair's_order": {"agree": 21, "disagree": 0}, "mean_difference": -0.00571, "mean_absolute_difference_as_percent_of_the_mean_size": 0.4, "mean_absolute_difference_in_changes_between_members_as_percent_of_their_mean_size": 3.8}}}, {"quantity": "the threshold at 0 K of dissociative attachment, with the electron on what remains, in eV", "methods_and_checks": ["A threshold is the least energy that an electron has to bring for the parts at rest, with no barrier or resonance calculated, and a negative one means that the step gives out energy. Single points in PySCF, in a triple-zeta basis with diffuse functions (quadruple zeta for CCSD(T)), on ωB97X-D3(BJ) structures, with a shared spin–orbit shift and, unless the value is vertical, zero-point energy. A member may never have been made. Each ion has the lowest form that any start reached. Other isomers weren't searched for, and may lie lower. Thresholds of attachment aren't checked against measurements."], "members": [{"member": "e⁻ + H2S → SH⁻ + H (X = H)", "ωB97M-V": 1.59, "PBE0-D3(BJ)": 1.56, "r²SCAN-D4": 1.56, "B2GP-PLYP-D3(BJ)": 1.55, "CCSD(T)": 1.59}, {"member": "e⁻ + SH(NMe2) → S(NMe2)⁻ + H (X = NMe2, dimethylamido)", "ωB97M-V": 1.76, "PBE0-D3(BJ)": 1.75, "r²SCAN-D4": 1.71, "B2GP-PLYP-D3(BJ)": 1.7, "CCSD(T)": 1.71}, {"member": "e⁻ + SH(NEtMe) → S(NEtMe)⁻ + H (X = NEtMe, ethylmethylamido)", "ωB97M-V": 1.71, "PBE0-D3(BJ)": 1.7, "r²SCAN-D4": 1.66, "B2GP-PLYP-D3(BJ)": 1.65, "CCSD(T)": 1.65}, {"member": "e⁻ + SH(NEt2) → S(NEt2)⁻ + H (X = NEt2, diethylamido)", "ωB97M-V": 1.66, "PBE0-D3(BJ)": 1.65, "r²SCAN-D4": 1.61, "B2GP-PLYP-D3(BJ)": 1.6, "CCSD(T)": 1.6}, {"member": "e⁻ + SH(OMe) → S(OMe)⁻ + H (X = OMe, methoxo)", "ωB97M-V": 1.59, "PBE0-D3(BJ)": 1.58, "r²SCAN-D4": 1.58, "B2GP-PLYP-D3(BJ)": 1.55, "CCSD(T)": 1.58}, {"member": "e⁻ + SH(OEt) → S(OEt)⁻ + H (X = OEt, ethoxo)", "ωB97M-V": 1.59, "PBE0-D3(BJ)": 1.59, "r²SCAN-D4": 1.59, "B2GP-PLYP-D3(BJ)": 1.55, "CCSD(T)": 1.58}, {"member": "e⁻ + SH(OiPr) → S(OiPr)⁻ + H (X = OiPr, isopropoxo)", "ωB97M-V": 1.57, "PBE0-D3(BJ)": 1.58, "r²SCAN-D4": 1.58, "B2GP-PLYP-D3(BJ)": 1.54, "CCSD(T)": 1.56}], "agreement": {"margin": 0.05, "all methods": {"on_each_member's_sign": {"agree": 7, "disagree": 0}, "on_each_pair's_order": {"agree": 9, "disagree": 0, "too_close_to_tell": 12}}, "PBE0-D3(BJ) against ωB97M-V": {"on_each_member's_sign": {"agree": 7, "disagree": 0}, "on_each_pair's_order": {"agree": 13, "disagree": 0, "too_close_to_tell": 8}, "mean_difference": -0.00857, "mean_absolute_difference_as_percent_of_the_mean_size": 0.7, "mean_absolute_difference_in_changes_between_members_as_percent_of_their_mean_size": 15.9}, "r²SCAN-D4 against ωB97M-V": {"on_each_member's_sign": {"agree": 7, "disagree": 0}, "on_each_pair's_order": {"agree": 9, "disagree": 0, "too_close_to_tell": 12}, "mean_difference": -0.0257, "mean_absolute_difference_as_percent_of_the_mean_size": 1.7, "mean_absolute_difference_in_changes_between_members_as_percent_of_their_mean_size": 36.4}, "B2GP-PLYP-D3(BJ) against ωB97M-V": {"on_each_member's_sign": {"agree": 7, "disagree": 0}, "on_each_pair's_order": {"agree": 10, "disagree": 0, "too_close_to_tell": 11}, "mean_difference": -0.0471, "mean_absolute_difference_as_percent_of_the_mean_size": 2.9, "mean_absolute_difference_in_changes_between_members_as_percent_of_their_mean_size": 17.0}, "CCSD(T) against ωB97M-V": {"on_each_member's_sign": {"agree": 7, "disagree": 0}, "on_each_pair's_order": {"agree": 9, "disagree": 0, "too_close_to_tell": 12}, "mean_difference": -0.0286, "mean_absolute_difference_as_percent_of_the_mean_size": 1.7, "mean_absolute_difference_in_changes_between_members_as_percent_of_their_mean_size": 36.4}}}]}